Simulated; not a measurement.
{"formula": "Mn2Mo3O8", "space_group": "P6_3mc", "property": "the band gap in LAK, TASK, mTASK or HLE17, semilocal stand-ins for a hybrid", "method": {"name": "a meta-GGA made for gaps, starting from the crystal as relaxed in r²SCAN+U (U = 1.7 eV on Mn and 2.7 eV on Mo)", "program": "VASP 6.6.1", "settings": {"functional": "HLE17"}, "run_in": "HLE17", "in_general": "Each meta-GGA is self-consistent on the ground state's structure and magnetic order, without spin–orbit coupling. Against measured gaps, our mean signed errors for s–p semiconductors and for insulators over 4.5 eV were: TASK +0.1 and −0.5 eV, mTASK +0.4 and +0.5, LAK −0.2 and −2.4, HLE17 −0.3 and −1.7, and r²SCAN −0.6 and −2.5. All were low for oxides with empty d shells, and TASK averaged −0.7 in oxides and fluorides. VASP gives the levels, and our own scripts find the band edges. Any check in GPAW calls Libxc through a wrapper of our own for LAK and HLE17, and makes some of its PAW files afresh.", "caveats": ["HLE17's authors scaled its exchange and correlation empirically, partly to match semiconductors' measured band gaps, and this crystal may have been among those used."]}, "structure": {"cell": {"a": 5.799, "c": 10.303}, "sites": [["Mn", "2b", "1/3", "2/3", 0], ["Mn", "2b", "1/3", "2/3", 0.4381], ["Mo", "6c", 0.1453, 0.8547, 0.7021], ["O", "2a", 0, 0, 0.0637], ["O", "2b", "1/3", "2/3", 0.8031], ["O", "6c", 0.1644, 0.8356, 0.3159], ["O", "6c", 0.4876, 0.5124, 0.5929]], "relaxed_in": "r²SCAN+U (U = 1.7 eV on Mn and 2.7 eV on Mo)", "starting_structure": "a measured one from the Crystallography Open Database"}, "values": {"band_gap_in_HLE17_in_eV": 1.65, "excess_of_the_least_direct_gap_over_the_band_gap_in_HLE17_in_eV": 0.02}, "notes_on_the_results": {"notes": ["Band gap in HLE17, by VASP, on the structure and in the magnetic order that r²SCAN+U gave: 1.65 eV, indirect, from a point near k = (0.38, 0.19, 0) to M. At their nearest, the two edges' k-points lie 0.21 Å⁻¹ apart. The least direct gap is 1.67 eV, at a point near k = (0.45, 0.11, 0). Here k is in the reciprocal axes of the conventional cell.", "Band gap in r²SCAN+U itself, by our DFT code in the ground state: 1.98 eV, direct, at M.", "Moments within atomic spheres in HLE17: Mn 4.13 to 4.27 μB (r²SCAN+U has 4.03 to 4.17)."]}, "run_times": {"this_calculation": ["VASP, HLE17 ground state and band-edge search, including its r²SCAN start (26 atoms, 48 k-points, spin-polarised): 45 min on 16 vCPUs (Intel Xeon)."]}}